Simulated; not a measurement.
{"formula": "CrFeSb", "space_group": "F-43m", "property": "optical response and colour of a metal", "method": {"name": "r²SCAN", "program": "dft", "known_error": "In our tests on 21 metals, its reflectance near 633 nm missed the measured one by 4 percentage points in the median, but by 19 to 28 in copper, TiN and AuAl₂, and in an earlier test by 38 in VN."}, "notes": ["The spectrum is that of independent particles, without local fields or spin–orbit coupling. The free electrons' damping isn't calculated, but taken as 0.1 eV. The transitions between bands are smeared by 0.1 eV, and their lifetimes, which would smooth peaks and dips, are left out.", "A reflectance is a flat surface's at normal incidence, and the colour is that of its mirror reflection in daylight. They and ε are means over polarisations. The film is free-standing and has that mean ε, and the sunlight is AM1.5G. The sphere is far smaller than the wavelength, and a value for a range is a mean over photon energy.", "These are the figures of the magnetic order that is given, and can change much with that order. The plasma energy and colour can be far off if the moments are false.", "The lowest plasmon is taken as the first energy at which ε₁ rises through zero with an ε₂ under 2, or under 5 if that zero is sharp. The strongest peak of energy loss can lie far higher. Over 8 eV ε₁ often grazes zero, so the plasmon can be many eV wide, and another zero could have counted. Its energy hasn't been tested against measurement.", "The remaining notes are on the crystal's structure and ground state.", "r²SCAN puts the magnetic metals Cr, Fe and Co too low in energy beside many of their compounds, so one that has been made can seem unstable, most of all where that element is among its competing phases.", "r²SCAN can give a metal moments that are too large, or that the real one lacks, and can choose the wrong order.", "r²SCAN's large moments on Cr made several metals' volumes over 5% too large in our tests."], "structure": {"cell": {"a": 6.032}, "sites": [["Cr", "4a", 0, 0, 0], ["Fe", "4c", 0.25, 0.25, 0.25], ["Sb", "4b", 0.5, 0.5, 0.5]], "relaxed_in": "r²SCAN", "starting_structure": "a calculated one from the Open Quantum Materials Database"}, "values": {"unscreened_plasma_energy_of_free_electrons_eV": 3.87, "lowest_plasmon_eV": 15.19, "interband_onset_eV": null, "reflectance_percent": {"450 nm": 47, "550 nm": 42, "633 nm": 41, "650 nm": 40}, "permittivity_at_633_nm": {"ε1": 9.4, "ε2": 13}, "interband_ε2": {"0.5 eV": 33, "0.75 eV": 14, "1 eV": 13, "1.25 eV": 10, "1.5 eV": 9.4, "2 eV": 13, "3 eV": 12, "5 eV": 10}, "colour_CIELAB": {"L*": 71, "a*": -2, "b*": -4, "C*": 5}, "sunlight_absorbed_by_an_opaque_piece_percent": 54, "daylight_through_a_10_nm_film_percent": 30, "absorption_of_a_small_sphere_in_water_um2_per_um3": {"400 to 700 nm": 13, "700 to 1350 nm": 8.9}, "mean_interband_ε2_from_800_to_2500_nm": 15}, "ground_state": {"method": "r²SCAN", "program": "dft", "energy_above_hull_meV_per_atom": 182, "magnetic_order": "ferrimagnetic"}, "notes_on_the_results": {"notes": ["The mean ε₁ first rises through zero at 1.20 eV, but with an ε₂ of 11 that is too damped to count as a plasmon. The lowest zero that is sharp, or has little loss, is the plasmon at 15.19 eV.", "Up to 8 eV, the mean ε₂ of the transitions between bands has local peaks of 17 at 2.6 eV, 17 at 4.6 eV and 6.4 at 7.5 eV. It is already over 1 at 0.3 eV, the lowest energy that is looked at, so no onset is given. A clear window, in which it stays under 1 just above the plasmon, is looked for only where the plasmon lies under 5 eV.", "Between 0.5 and 5 eV, a small sphere of it in water absorbs with its most prominent peak at 3.60 eV, where its cross-section for each volume is 29 μm² per μm³ and ε is 2.6 + 9.5i. By 5 eV that cross-section has risen further, to 52. The sphere's plasmon needs ε₁ near −3.5 and a small ε₂."]}, "run_times": {"this_property": ["r²SCAN single point with independent-particle optics (3 atoms, 16×16×16 k-mesh, 52 bands, k·p interpolation between the k-points, spin-polarised): 58 s on 4 vCPUs (AMD EPYC)."]}}